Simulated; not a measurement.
{"film": "amorphous In–Si oxide (In:Si = 14:1)", "defect": "one added H", "series": "Added H atoms in amorphous In–Si oxide (In:Si = 14:1), from site to site", "method": "Plane-wave PAW DFT in our DFT code, at the one k-point (¼, ¼, ¼) and at the film's own fixed lattice. r²SCAN found the structures, with the middle of a smooth cutoff at 330 eV in the searches and then at 540 eV. HSE06, DD-PBE0 and HISS are single points at those structures, at 510 eV. DD-PBE0 has 1/ε∞ = 0.252 of exact exchange, by the film's calculated ε∞, and HISS is a double range-separated hybrid. An even number of electrons was relaxed without spin, and then tested for a lower magnetic state in r²SCAN, but in the hybrids only at saddles with a narrow gap. \"HSE06, relaxed\" is no single point, but has each structure converged again in HSE06. At each charge DFT relaxed starting structures about the site, and for a full shell that stayed there a learned potential proposed more. The lowest form at the site was taken, which needn't be the lowest in the cell. Where hops were searched, it then settled, step by step, into any lower minimum that it reaches with its electrons kept, either over less than 0.2 eV or, if that minimum is no hop away, by a way no higher than its lowest hop. Values are for the settled form unless they say otherwise. H was searched throughout one sphere, of radius 3.5 Å about an O, so its forms lie at different places. At +1 it's a hydroxyl. At −1 it was searched as H⁻ on metal, and separately as a hydroxyl beside two electrons that metals trap within 4.2 Å of the H, and a level takes the lower of those in each method unless it says otherwise. That second search mostly began by drawing two metals together as the O between them made way, or by making room for a lone pair on any Sn, Sb or Ge. It had no learned potential, hops or settling, so how fast its form arises is unknown, and charge 0 wasn't started from it. A hop moves an O or H by over 1.5 Å to another site, or changes what an H is bonded to. It keeps any trapped electrons at every minimum and saddle on its way, and in r²SCAN has a barrier back of at least 0.15 eV. Its barrier is r²SCAN's highest saddle over the start, with no zero-point energy or correction for images. Where it has several, those within 0.1 eV of that one were tested too, and some lower ones, as where its prefactor is large. Its rate adds the waiting time over any of them that lengthens the wait by a quarter or more in some method. An untested one may still be the slowest. A rate is along that one way, and counts no time in any minimum but the start. A hop's end may fall further. A single hop may be undone, so these aren't the activation energies of diffusion. Climbing-image nudged elastic bands (NEBs) ran towards the likeliest neighbouring minima. A saddle was sought at each hump, and any that converged was relaxed down both sides, until saddles, or NEBs with no hump, joined the two ends, or a few rounds had run. The lowest hops found are given, with each sort of end in turn. Rates are from harmonic transition-state theory with quantum modes and no thermal expansion, times Skodje and Truhlar's tunnelling factor for a parabolic barrier. A prefactor is one saddle's rate divided by exp(−barrier/kT), so it includes the zero-point energy, which the barrier leaves out. Every method's rate has r²SCAN's prefactor, in which any other mode within 15 cm⁻¹ of zero counts as 15. The modes are the whole cell's, at the lower cutoff. Structures and charges are r²SCAN's. A metal counts as bonded to O and to H within 2.65 and 2.45 Å for In and 2.15 and 1.95 Å for Si. A bond to O is broken or made if it passes that by 0.15 Å on both sides. Coordinates are in Å from the O, the vacant site, the H or the middle of two H.", "film's_making": "The film is modelled by 6 cubic and periodic cells of 152 atoms, with no surface and no hydrogen of their own. They're fully oxidised (In at +3, Si at +4), so no cation dopes them, and they have no carriers. A learned potential cooled each from a melt, at 30 K/ps from 1,900 to 700 K, at no pressure. Its cations began mixed at random, and cells so small can't show whether they would separate. 1 more of this film's cells was dropped for beginning to crystallise. r²SCAN relaxed the cells to zero pressure, though a cube keeps a shear stress, mostly of 1 to 2 GPa, and aged them: it put a vacancy (neutral, and +2) or a proton at each O, or a hydride beside each metal atom, relaxed, undid that and relaxed again, and kept forms that were over 0.04 eV lower with no O–O or metal–metal bond. A wider search can still find lower ones. A sputtered or ALD film isn't made so, and its structure may differ.", "known_errors": "A random sample of defects was repeated, across some tens of amorphous oxides of In or Sn with various other cations. At the same structures, 55 r²SCAN barriers differed in VASP by 0.04 eV (root mean square; 5% of their mean). Against the RPA at the same structures, 227 barriers differed by 14% of their mean in r²SCAN, 8% in HSE06, 7% in DD-PBE0 and 18% in HISS (root mean squares). On average r²SCAN's were 7% lower, and HISS's 7% higher. The following tests are of the same methods in amorphous In–Ga–Zn oxides, and not in this film. At 34 sites r²SCAN's search was repeated with twice the effort and another seed. Of their 50 lowest barriers, 37 stayed within 0.05 eV. The rest moved by a median of 24%, and three several-fold, mostly as the defect began in another form. At the full cutoff and with opposite finite differences, 12 hops' r²SCAN prefactors moved by 0.08 of a decade (root mean square; 20%), but the harmonic approximation itself wasn't tested. Converged again in cells eight times as large, in r²SCAN at the lower cutoff, 61 barriers moved by 0.10 eV (root mean square; 12% of their mean), and most where the defect rearranges the film widely. Nine more had saddles whose filled level lay over r²SCAN's conduction edge or within 0.3 eV of it, and at least four of those ionised. Even with their electrons kept at the defect, the nine fell by 25% on average (17% in HSE06 at those structures), and two by over 75%. ", "lab_check": "Nothing that this method gives for defects in this film has been checked against measurements. Against six measured amorphous oxides with Sn or Mg, HSE06's gaps were on average 31% too narrow, and HISS's and DD-PBE0's 12 and 15% off (root mean squares). What follows is of the same method in oxides of In, Ga and Zn alone. We found no measurement of single hops in a film, or of H⁻'s, so only H⁺'s long-range diffusion was tested. For H⁺ in crystalline In₂O₃, HSE06's diffusivity at 450 °C was 6 times the measured one, within our bar of 30 times, but its activation energy was 44% (0.21 eV) too high, which misses our bar of 25%. In amorphous InGaZnO₄, HSE06's diffusivity (a geometric mean of eight cells) was off from four measured ones by a factor of 12 (from the logarithms' root mean square), within the bar of 30, being about 12 times too low at 100 °C and 19 times too high at 400. Its activation energy was 54% (0.44 eV) over the slope through those four, which misses the bar of 25%, and the other methods' were 46 to 68% over. The search was widened after the first comparison, in which HSE06 had a factor of 14 and 61%. The four are from one study, by way of a later paper's figure, of films rich in H whose ratio we took to be 1:1:1, and don't lie on one line: deuterium's slope up to 200 °C is 0.89 eV, and H's from 300 °C is 1.29. In crystalline ZnO, where we set no bar as measured slopes disagree, HSE06's diffusivity at 300 °C was about 85 times two measured ones, which traps may lower. Models of films' anneals and transistors' drift that were built on like calculations have missed their tests against measurements.", "cell": {"atoms": "In56 Si4 O92", "side_Å": 12.67, "film's_density_g/cm³": 6.66}, "site": "cell 5, site 89, an O that was chosen at random, apart from its cell's others", "charges": [{"charge": "+1", "start": {"hydrogen_is": "a hydroxyl", "hydrogen": [{"nearest_O_Å": 0.99, "next_O_Å": 1.72, "between_those_O_Å": 2.62, "nearest_O's_metals": "In at 2.10 Å (6 O), In at 2.14 Å (5 O)", "Bader_charge_e": 0.62}]}, "search": "13 relaxations at neighbouring places, 41 NEBs and 55 saddles", "hops": [{"hop": "the proton moves to another O", "saddles_on_the_way": 1, "H_moves_Å": [1.55], "film's_change": {"furthest_move": "In by 0.75 Å", "move_over_0.5_Å": "1 In and 2 O", "bonds_broken": "2 In–O", "bonds_made": "1 In–O and 1 Si–O"}, "saddle": {"its_unstable_mode_moves_most": "H", "hydrogen": [{"nearest_O_Å": 1.255, "next_O_Å": 1.26, "between_those_O_Å": 2.51, "nearest_O's_metals": "In at 2.13 Å (6 O), In at 2.21 Å (5 O), In at 2.35 Å (5 O)", "Bader_charge_e": 0.61}], "atoms_within_3.5_Å_of_the_moving_H_xyz": "H 0.00 0.00 0.00; O -0.91 -0.60 -0.62; O 0.92 0.57 0.64; O 0.53 -2.25 1.19; O 0.86 0.76 -2.34; O -1.43 2.16 0.58; In 0.89 -0.51 2.48; In -2.62 0.66 0.00; In 2.36 1.03 -0.99; In -1.64 -2.31 0.42; In -0.01 -1.05 -2.75; In 0.44 2.66 1.32; O -1.11 -0.61 3.10", "imaginary_wavenumber_cm⁻¹": 1161}, "end": {"hydrogen_is": "a hydroxyl", "hydrogen": [{"nearest_O_Å": 0.985, "next_O_Å": 2.08, "between_those_O_Å": 3.05, "nearest_O's_metals": "In at 2.20 Å (6 O), In at 2.26 Å (6 O), In at 2.31 Å (5 O)", "Bader_charge_e": 0.61}]}, "end_over_the_start_eV": {"r²SCAN": 0.25, "HSE06": 0.27, "DD-PBE0": 0.28, "HISS": 0.34, "HSE06, relaxed": 0.28}, "barrier_eV": {"r²SCAN": 0.58, "HSE06": 0.64, "DD-PBE0": 0.65, "HISS": 0.8, "HSE06, relaxed": 0.64}, "barrier's_range_across_methods": {"eV": 0.23, "percent_of_their_mean": 34}, "zero-point_change_eV": -0.15, "rates": {"100 °C": {"prefactor_THz": 1200.0, "log10_of_the_rate_per_second": {"r²SCAN": 7.3, "HSE06": 6.5, "DD-PBE0": 6.4, "HISS": 4.2, "HSE06, relaxed": 6.5}, "range_in_decades": 3.0, "H's_rate_over_D's": 5.3}, "250 °C": {"prefactor_THz": 250.0, "log10_of_the_rate_per_second": {"r²SCAN": 8.8, "HSE06": 8.3, "DD-PBE0": 8.2, "HISS": 6.7, "HSE06, relaxed": 8.3}, "range_in_decades": 2.2, "H's_rate_over_D's": 3.1}, "400 °C": {"prefactor_THz": 120.0, "log10_of_the_rate_per_second": {"r²SCAN": 9.8, "HSE06": 9.3, "DD-PBE0": 9.2, "HISS": 8.1, "HSE06, relaxed": 9.3}, "range_in_decades": 1.7, "H's_rate_over_D's": 2.4}}}, {"hop": "the proton moves to another O", "saddles_on_the_way": 2, "at_the_highest": "H turns on its O", "H_moves_Å": [3.32], "film's_change": {"furthest_move": "O by 1.24 Å", "move_over_0.5_Å": "3 O and 2 In", "bonds_broken": "2 In–O", "bonds_made": "2 In–O and 1 Si–O"}, "saddle": {"its_unstable_mode_moves_most": "H", "hydrogen": [{"nearest_O_Å": 0.967, "next_O_Å": 2.41, "between_those_O_Å": 2.82, "nearest_O's_metals": "In at 2.09 Å (6 O), In at 2.10 Å (5 O)", "Bader_charge_e": 0.54}], "atoms_within_3.5_Å_of_the_moving_H_xyz": "H 0.00 0.00 0.00; O -0.04 0.69 -0.68; In 1.18 1.95 0.46; In -1.52 -0.26 -1.81; O 2.29 0.05 0.77; In 1.27 -1.66 1.72; O -0.81 -1.30 2.34; O -2.81 -0.01 0.03; O 0.24 1.76 2.33; O -0.48 -2.27 -1.83; O 1.18 -3.16 0.20", "imaginary_wavenumber_cm⁻¹": 434}, "end": {"hydrogen_is": "a hydroxyl", "hydrogen": [{"nearest_O_Å": 0.983, "next_O_Å": 1.94, "between_those_O_Å": 2.92, "nearest_O's_metals": "In at 2.08 Å (5 O), In at 2.10 Å (5 O)", "Bader_charge_e": 0.61}]}, "end_over_the_start_eV": {"r²SCAN": 0.28, "HSE06": 0.27, "DD-PBE0": 0.27, "HISS": 0.3, "HSE06, relaxed": 0.26}, "barrier_eV": {"r²SCAN": 0.85, "HSE06": 0.89, "DD-PBE0": 0.89, "HISS": 0.97, "HSE06, relaxed": 0.88}, "barrier's_range_across_methods": {"eV": 0.12, "percent_of_their_mean": 14}, "zero-point_change_eV": -0.03, "rates": {"100 °C": {"prefactor_THz": 31.0, "log10_of_the_rate_per_second": {"r²SCAN": 2.0, "HSE06": 1.5, "DD-PBE0": 1.5, "HISS": 0.4, "HSE06, relaxed": 1.6}, "range_in_decades": 1.7, "H's_rate_over_D's": 1.2}, "250 °C": {"prefactor_THz": 31.0, "log10_of_the_rate_per_second": {"r²SCAN": 5.3, "HSE06": 5.0, "DD-PBE0": 4.9, "HISS": 4.1, "HSE06, relaxed": 5.0}, "range_in_decades": 1.2, "H's_rate_over_D's": 1.2}, "400 °C": {"prefactor_THz": 32.0, "log10_of_the_rate_per_second": {"r²SCAN": 7.1, "HSE06": 6.9, "DD-PBE0": 6.8, "HISS": 6.2, "HSE06, relaxed": 6.9}, "range_in_decades": 0.9, "H's_rate_over_D's": 1.2}}}, {"hop": "the proton moves to another O", "saddles_on_the_way": 2, "H_moves_Å": [3.46], "film's_change": {"furthest_move": "In by 0.66 Å", "move_over_0.5_Å": "1 In", "bonds_broken": "2 In–O", "bonds_made": "1 In–O"}, "saddle": {"its_unstable_mode_moves_most": "H", "hydrogen": [{"nearest_O_Å": 1.049, "next_O_Å": 1.48, "between_those_O_Å": 2.47, "nearest_O's_metals": "In at 2.17 Å (5 O), In at 2.18 Å (6 O), In at 2.34 Å (5 O)", "Bader_charge_e": 0.61}], "atoms_within_3.5_Å_of_the_moving_H_xyz": "H 0.00 0.00 0.00; O -0.20 -0.23 -1.00; O 0.16 0.87 1.18; In -2.20 0.48 -0.53; In 1.91 0.77 -1.09; O -2.19 -0.80 1.27; In -0.19 -0.51 2.65; O 2.46 -1.28 -0.85; In 0.73 -1.73 -2.29; O 0.30 -2.48 1.73; O 0.79 2.19 -2.34; In -1.05 2.39 2.04; O 2.28 2.48 -0.04", "imaginary_wavenumber_cm⁻¹": 79}, "end": {"hydrogen_is": "a hydroxyl", "hydrogen": [{"nearest_O_Å": 0.984, "next_O_Å": 2.04, "between_those_O_Å": 3.0, "nearest_O's_metals": "In at 2.17 Å (6 O), In at 2.20 Å (6 O), In at 2.29 Å (5 O)", "Bader_charge_e": 0.59}]}, "end_over_the_start_eV": {"r²SCAN": 0.3, "HSE06": 0.33, "DD-PBE0": 0.33, "HISS": 0.32, "HSE06, relaxed": 0.33}, "barrier_eV": {"r²SCAN": 0.86, "HSE06": 0.89, "DD-PBE0": 0.9, "HISS": 0.98, "HSE06, relaxed": 0.89}, "barrier's_range_across_methods": {"eV": 0.13, "percent_of_their_mean": 14}, "zero-point_change_eV": -0.06, "rates": {"100 °C": {"prefactor_THz": 49.0, "log10_of_the_rate_per_second": {"r²SCAN": 2.1, "HSE06": 1.6, "DD-PBE0": 1.5, "HISS": 0.4, "HSE06, relaxed": 1.7}, "range_in_decades": 1.7, "H's_rate_over_D's": 1.6}, "250 °C": {"prefactor_THz": 32.0, "log10_of_the_rate_per_second": {"r²SCAN": 5.3, "HSE06": 4.9, "DD-PBE0": 4.8, "HISS": 4.0, "HSE06, relaxed": 4.9}, "range_in_decades": 1.2, "H's_rate_over_D's": 1.4}, "400 °C": {"prefactor_THz": 25.0, "log10_of_the_rate_per_second": {"r²SCAN": 7.0, "HSE06": 6.7, "DD-PBE0": 6.7, "HISS": 6.0, "HSE06, relaxed": 6.7}, "range_in_decades": 0.9, "H's_rate_over_D's": 1.3}}}]}, {"charge": "−1", "start": {"hydrogen_is": "H on metal", "hydrogen": [{"nearest_O_Å": 2.569, "its_metals": "In at 1.91 Å (5 O), In at 1.96 Å (5 O)", "Bader_charge_e": -0.45}]}, "search": "22 relaxations at neighbouring places, 12 NEBs and 20 saddles", "ionising": "It can give electrons to the conduction band, as it becomes a hydroxyl. In r²SCAN the lowest such way found has its top 0.64 eV over the start. That is only an upper bound, and has no rate, since the band lies well over its true edge at this k-point. That way is lower than any hop that was found at this charge, so in r²SCAN it would probably ionise first.", "hops": [{"hop": "H moves among the metals", "saddles_on_the_way": 1, "H_moves_Å": [4.08], "film's_change": {"furthest_move": "In by 0.54 Å", "move_over_0.5_Å": "1 In"}, "saddle": {"its_unstable_mode_moves_most": "H", "hydrogen": [{"nearest_O_Å": 2.132, "its_metals": "In at 1.73 Å (4 O), In at 2.38 Å (6 O)", "Bader_charge_e": -0.33}], "atoms_within_3.5_Å_of_the_moving_H_xyz": "H 0.00 0.00 0.00; In -0.83 -0.52 1.42; O 0.51 2.03 0.40; In 1.88 1.05 -1.01; O -0.94 -2.18 -0.16; In -0.24 -1.53 -2.06; O 0.62 0.28 -2.49; O 2.68 -0.80 0.23; O -0.29 0.88 2.94; O -2.43 -0.86 -2.01; Si 2.44 -2.37 0.13; O 1.73 -2.66 -1.31; In 1.34 2.22 2.35", "imaginary_wavenumber_cm⁻¹": 218}, "end": {"hydrogen_is": "H on metal", "hydrogen": [{"nearest_O_Å": 2.462, "its_metals": "In at 1.80 Å (5 O)", "Bader_charge_e": -0.4}]}, "end_over_the_start_eV": {"r²SCAN": 0.58, "HSE06": 0.56, "DD-PBE0": 0.56, "HISS": 0.58, "HSE06, relaxed": 0.55}, "barrier_eV": {"r²SCAN": 1.04, "HSE06": 0.88, "DD-PBE0": 0.88, "HISS": 0.81, "HSE06, relaxed": 0.87}, "barrier's_range_across_methods": {"eV": 0.23, "percent_of_their_mean": 25}, "zero-point_change_eV": 0.01, "rates": {"100 °C": {"prefactor_THz": 14.0, "log10_of_the_rate_per_second": {"r²SCAN": -0.8, "HSE06": 1.2, "DD-PBE0": 1.2, "HISS": 2.2, "HSE06, relaxed": 1.4}, "range_in_decades": 3.1, "H's_rate_over_D's": 1.2}, "250 °C": {"prefactor_THz": 17.0, "log10_of_the_rate_per_second": {"r²SCAN": 3.3, "HSE06": 4.7, "DD-PBE0": 4.7, "HISS": 5.5, "HSE06, relaxed": 4.9}, "range_in_decades": 2.2, "H's_rate_over_D's": 1.2}, "400 °C": {"prefactor_THz": 19.0, "log10_of_the_rate_per_second": {"r²SCAN": 5.5, "HSE06": 6.7, "DD-PBE0": 6.7, "HISS": 7.2, "HSE06, relaxed": 6.8}, "range_in_decades": 1.7, "H's_rate_over_D's": 1.2}}}, {"hop": "H moves among the metals", "saddles_on_the_way": 2, "H_moves_Å": [3.18], "film's_change": {"furthest_move": "In by 0.62 Å", "move_over_0.5_Å": "1 In", "bonds_broken": "3 In–O"}, "saddle": {"its_unstable_mode_moves_most": "O", "hydrogen": [{"nearest_O_Å": 2.414, "its_metals": "In at 1.77 Å (5 O), In at 2.18 Å (5 O)", "Bader_charge_e": -0.38}], "moving_O's_metals": "In at 2.08 Å (5 O), In at 2.12 Å (6 O), In at 2.14 Å (5 O)", "atoms_within_3.5_Å_of_the_moving_O_xyz": "O 0.00 0.00 0.00; In -0.82 1.12 1.55; In -1.68 -0.86 -0.95; In 1.64 -0.68 -1.19; H 0.82 -0.13 2.27; O -0.02 -1.80 -1.85; O -2.43 1.14 0.15; In 0.09 -1.74 2.13; O 2.56 1.06 -0.42; O -1.79 -2.13 0.91; O 1.14 0.77 -2.74; In 1.26 2.45 -1.46; O -0.38 3.11 -0.22; O -2.14 0.67 -2.46; O -1.76 -0.32 2.83; O 0.41 2.51 2.38", "imaginary_wavenumber_cm⁻¹": 111}, "end": {"hydrogen_is": "H on metal", "hydrogen": [{"nearest_O_Å": 2.346, "its_metals": "In at 1.88 Å (4 O), In at 2.07 Å (5 O), In at 2.09 Å (6 O)", "Bader_charge_e": -0.48}]}, "end_over_the_start_eV": {"r²SCAN": 0.9, "HSE06": 0.87, "DD-PBE0": 0.87, "HISS": 0.89, "HSE06, relaxed": 0.86}, "barrier_eV": {"r²SCAN": 1.08, "HSE06": 1.06, "DD-PBE0": 1.06, "HISS": 1.1, "HSE06, relaxed": 1.06}, "barrier's_range_across_methods": {"eV": 0.05, "percent_of_their_mean": 4}, "zero-point_change_eV": 0.0, "rates": {"100 °C": {"prefactor_THz": 19.0, "log10_of_the_rate_per_second": {"r²SCAN": -1.4, "HSE06": -1.1, "DD-PBE0": -1.1, "HISS": -1.6, "HSE06, relaxed": -1.0}, "range_in_decades": 0.6, "H's_rate_over_D's": 0.9}, "250 °C": {"prefactor_THz": 22.0, "log10_of_the_rate_per_second": {"r²SCAN": 2.9, "HSE06": 3.1, "DD-PBE0": 3.1, "HISS": 2.7, "HSE06, relaxed": 3.1}, "range_in_decades": 0.4, "H's_rate_over_D's": 0.9}, "400 °C": {"prefactor_THz": 23.0, "log10_of_the_rate_per_second": {"r²SCAN": 5.2, "HSE06": 5.4, "DD-PBE0": 5.4, "HISS": 5.1, "HSE06, relaxed": 5.4}, "range_in_decades": 0.3, "H's_rate_over_D's": 1.0}}}]}], "note_on_the_runs": "A run of rough relaxations has up to four, with the time of all and the steps of the longest.", "run_times": ["rough r²SCAN relaxations of a search, in our DFT code, 10 runs (153 atoms): 118 to 940 s each on 4 vCPUs (AMD EPYC, Intel Xeon).", "rough r²SCAN bands, with their saddles and descents, in our DFT code, 53 runs (153 atoms): 293 to 10,710 s each on 4 vCPUs (AMD EPYC, Intel Xeon).", "r²SCAN saddle search and single point, in our DFT code, 6 runs (153 atoms): 294 to 693 s each on 8 vCPUs (Intel Xeon).", "single points in HSE06, DD-PBE0, HISS, with the search for lower states, in our DFT code, 10 runs (153 atoms): 536 to 1,746 s each on 16 vCPUs (AMD EPYC, Intel Xeon).", "HSE06 saddle search and single point, in our DFT code, 5 runs (153 atoms): 604 to 2,091 s each on 16 vCPUs (AMD EPYC, Intel Xeon).", "r²SCAN relaxation and single point, in our DFT code, 5 runs (153 atoms): 246 to 592 s each on 8 vCPUs (Intel Xeon).", "HSE06 relaxation and single point, in our DFT code, 5 runs (153 atoms): 310 to 724 s each on 16 vCPUs (AMD EPYC, Intel Xeon).", "the whole cell's rough r²SCAN force constants, by finite differences, in our DFT code, 7 runs (153 atoms): 140 to 166 s each on one H100."]}